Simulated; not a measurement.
{"formula": "Sr2Bi2O2Se3", "space_group": "C2/m", "property": "point defect", "of": {"defect": "Sn on Bi's site"}, "method": {"name": "r²SCAN supercell at one k-point, searched from several starting structures in PBEsol, relaxed in VASP, given its energies by single points in our DFT code, corrected for its size, and set against HSE06's band edges", "program": "VASP 6.6.1 for the supercells' structures, with our DFT code for their energies, our DFT code for the band edges and the permittivity, and pydefect 0.10.1 for the correction", "known_error": "Twenty donors' levels were 0.15 eV from measured ones on average, but the seven deeper than 0.1 eV were 0.4 off and the worst 1.4; formation energies were 0.5 eV off for Schottky and Frenkel pairs, nearly all in halides, and a like calculation of neutral oxygen vacancies was 0.8 eV off. All those tests but the oxygen vacancies' had VASP's energies for the supercells, and not our DFT code's. The cells weren't relaxed again in our DFT code, which would usually change the energies only slightly. A capture's relaxation and emission peak are more sensitive to that."}, "notes": ["Charges from +1 to −1 were calculated, in a supercell of 54 atoms whose images lie 10.2 Å apart. There, at one mean-value k-point, away from Γ, VASP relaxed nine defect structures with PBEsol, and then, with r²SCAN, the best at each charge that the defect held. A relaxation stops, often at its first step in the second functional, once it is predicted to gain under 4 meV more in the first or 8 meV in the second, and that gain is counted. One that runs out of steps may have up to 50 meV left. The size correction (after Kumagai and Oba) uses a static permittivity of 12 to 83 by axis.", "Only the nearest neighbours are listed, so longer bonds may be left out.", "The remaining notes are on the crystal's structure and ground state.", "Without spin–orbit coupling, the gap in r²SCAN of a compound of Pb, Bi or Po can be far wider than the real one, as it is in PbTe and Bi₂Te₃.", "With spin–orbit coupling a gap in r²SCAN is usually too narrow, so it needn't be nearer the real one than the gap without."], "structure": {"cell": {"a": 13.566, "b": 4.101, "c": 9.581, "beta": 123.17}, "sites": [["Sr", "4i", 0.1069, 0, 0.3977], ["Bi", "4i", 0.3086, 0, 0.8624], ["O", "4i", 0.3126, 0, 0.6479], ["Se", "2a", 0, 0, 0], ["Se", "4i", 0.3714, 0, 0.2858]], "relaxed_in": "r²SCAN", "starting_structure": "a measured one from the Crystallography Open Database"}, "values": {"host_band_gap_eV": 1.69, "stable_charges": [1, -1], "further_charges_may_be_stable": true, "transition_levels": [{"charges": "+1/-1", "above_valence_band_eV": 0.48, "below_conduction_band_eV": 1.21}], "formation_energy_with_fermi_level_at_valence_band_top_eV": {"+1": 0.62, "0": 1.15, "-1": 1.58}, "formation_energy_with_fermi_level_in_mid_gap_eV": 0.74, "growth_for_these_energies": {"favours_the_defect": "most", "chemical_potentials_from_elements_at_0_K_eV": {"Sn": -0.88, "Bi": 0.0}, "in_equilibrium_with": ["elemental Bi", "solid SrSe from the Materials Project", "solid Sr₄Bi₆Se₁₃ from the Materials Project", "solid SrSnO₃ from the Materials Project"]}, "capture_of_a_carrier": {"charge_before": 0, "captures": "electron", "zero_phonon_line_eV": 1.25, "relaxation_energy_eV": 0.47, "mean_phonon_energy_meV": 24, "huang_rhys_factor": 19.8, "classical_barrier_to_nonradiative_capture_eV": 0.33, "emission_peak_if_radiative_eV": 0.78, "emission_width_at_300_K_eV": 0.38}}, "ground_state": {"method": "r²SCAN", "program": "our DFT code", "energy_above_hull_meV_per_atom": 0, "magnetic_order": "none"}, "notes_on_the_results": {"notes": ["Aligned by the mean electrostatic potential, HSE06's valence-band top lies 0.18 eV below r²SCAN's, and its conduction-band bottom 0.03 eV above r²SCAN's, whose gap is 1.48 eV with the supercell's settings. These values leave out spin–orbit coupling, which narrows the ground state's gap by 0.45 eV. Unless it is said below, a deep level stays put while those edges move, so its depth changes by that edge's shift.", "The formation energies and levels are from single points in our DFT code with r²SCAN, at the same k-point, on the structures that VASP relaxed: the perfect cell's and the defect's at charges of +1, 0 and −1. The elements' energies are our DFT code's too, as the chemical potentials are. The structures, the spins, the orbitals that decide which states count and the relaxation that follows a capture are VASP's. So are r²SCAN's own gap and band edges above.", "The level (+1/−1) takes more than one electron at once, but there the charge 0 lies 0.05 eV higher, so near that a negative U isn't shown.", "At a charge of −1, it has 1 O at 2.04 Å and 4 Se at 2.96 to 3.06 Å, where Bi had 1 O at 2.08 Å and 4 Se at 2.90 to 2.99 Å. At a charge of +1, it has 1 O at 2.01 Å and 5 Se at 2.71 to 2.88 Å, where Bi had 1 O at 2.08 Å and 4 Se at 2.90 to 2.99 Å, and one Se atom has moved 0.7 Å towards the defect's site.", "At a charge of 0 the defect can capture an electron from the conduction-band bottom, which frees 1.25 eV. The atoms then move, by 4.1 amu^½ Å in mass-weighted distance, and give 0.47 eV to phonons, so the emission peaks at 0.78 eV. Of that relaxation, 0.15 eV is the correction for the cell's size, mostly for the ions' polarisation beyond it. The motion and its forces are only those within the cell. By the forces that set off that motion, the phonons' mean energy is 24 meV, and so the Huang–Rhys factor is 20. That makes the band 0.25 eV wide at half its height in the cold, and 0.38 eV at 300 K. The two states' parabolas cross 0.33 eV up, which is the classical barrier to capture without light. Any error in HSE06's gap passes into these energies. This capture is at the level (0/−1), 0.44 eV above the valence-band top and 1.25 eV below the conduction-band bottom. That isn't among the levels above, since the state at a charge of 0 misses being stable by 0.05 eV where it comes nearest. In that state, with one unpaired electron and 31% of the atoms' spin on one Sn, it has 1 O at 2.00 Å and 4 Se at 2.79 to 2.93 Å, where Bi had 1 O at 2.08 Å and 4 Se at 2.90 to 2.99 Å. Stiff modes rule the phonons' mean energy, so the Huang–Rhys factor is a lower bound. In our tests in GaN, this method's emission peaks were 0.15 to 0.9 eV too low.", "O₂ is taken as no richer than at 1000 K and 1 bar, and all else is at 0 K. With the Fermi level less than 0.11 eV below the conduction-band bottom its energy is below zero, so it would form until it had pushed the Fermi level back.", "The remaining notes are on the crystal's structure and ground state.", "The crystal's relaxation began in space group P2_1/c with 18 atoms in the primitive cell, and ended within 0.03 Å of the higher symmetry of space group C2/m."]}, "run_times": {"this_property": ["Our DFT code, r²SCAN single point, 5 runs: from 8 s (9 atoms, 48 k-points) to 2.6 min (54 atoms, 1 k-point, spin-polarised) on 4 vCPUs, summing to 6.5 min.", "Our DFT code, HSE06 single point with band energies (9 atoms, 81 k-points, bands at 5 k-points): 2.6 min on 16 vCPUs (AMD EPYC).", "Our DFT code, r²SCAN single point with band energies (9 atoms, 108 k-points, bands at 4 k-points): 24 s on 4 vCPUs (AMD EPYC).", "Our DFT code, r²SCAN DFPT Γ-point phonons, permittivity and Born charges with their ground state (9 atoms, 81 k-points, 375-point k-mesh for the density and further k-points of its own for the field's response): 1.9 min on 16 vCPUs (AMD EPYC).", "pydefect, finite-size charge corrections, 10 runs: 2 to 3 s each on 4 vCPUs (AMD EPYC), summing to 25 s.", "Its runs, timed or not, include those on the perfect crystal, and any on an element, but not those behind its hull of competing phases."]}}